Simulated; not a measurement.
{"formula": "Cu2MgSnSe4", "space_group": "I-4", "property": "point defect", "of": {"defect": "N on Se's site"}, "method": {"name": "DD-RSH-CAM supercell at one k-point, with the atoms held where r²SCAN left them after a search in PBEsol, and corrected for its size", "program": "VASP 6.6.1, with our DFT code for the band gap and the permittivities, and pydefect 0.10.1 for the correction", "known_error": "Four deep acceptors' levels were 0.4 to 1.2 eV deeper than measured."}, "notes": ["Those differ slightly, which adds to the error of any difference between the runs, and can by itself fail a check.", "Only the nearest neighbours are listed, so longer bonds may be left out.", "The remaining notes are on the crystal's structure and ground state.", "r²SCAN puts Cu's and Ag's filled d levels too high, so such a compound's gap is typically 0.6 to 1.1 eV too narrow, and can close."], "caution": "Some of these results are doubtful; see the notes after them.", "values": {"host_band_gap_eV": 1.35, "stable_charges": [0, -1], "transition_levels": [{"charges": "0/-1", "above_valence_band_eV": 1.06, "below_conduction_band_eV": 0.29}]}, "structure": {"cell": {"a": 5.754, "c": 11.597}, "sites": [["Cu", "2a", 0, 0, 0], ["Cu", "2c", 0, 0.5, 0.25], ["Mg", "2b", 0, 0, 0.5], ["Sn", "2d", 0, 0.5, 0.75], ["Se", "8g", 0.2267, 0.25, 0.1239]], "relaxed_in": "r²SCAN", "starting_structure": "a calculated one from the Open Quantum Materials Database"}, "ground_state": {"method": "r²SCAN", "program": "our DFT code", "energy_above_hull_meV_per_atom": 21, "magnetic_order": "none"}, "notes_on_the_results": {"notes": ["Charges from +1 to −1 were calculated, in a supercell of 48 atoms whose images lie 10.8 Å apart. There, at one mean-value k-point, away from Γ, VASP relaxed ten defect structures with PBEsol, and then, with r²SCAN, the best at each charge that the defect held. A relaxation stops, often at its first step in the second functional, once it is predicted to gain under 4 meV more in the first or 8 meV in the second, and that gain is counted. One that runs out of steps may have up to 50 meV left. The size correction (after Kumagai and Oba) uses a static permittivity of 12.0 to 12.1 by axis, from our DFT code's perturbation theory with r²SCAN. That functional gives this crystal a direct gap of only 0.27 eV, so the permittivity is a rough one, from a coarse k-mesh that avoids the points of high symmetry.", "VASP then ran DD-RSH-CAM on two of the defect's structures and on the perfect cell, with the atoms held. Those are the states that were stable in r²SCAN or might become so, and the hybrid hasn't tested any other charge. The valence-band top is the perfect cell's highest level, moved by r²SCAN's step from its k-point to the true top, and the gap of 1.3 eV is DD-RSH-CAM's by our DFT code. These values leave out spin–orbit coupling, which narrows the ground state's gap by 0.03 eV. DD-RSH-CAM's share of exact exchange falls from 100% at short range to 9% at long range, which is the inverse of the crystal's electronic permittivity, and is half way between at 0.4 Å. In our tests DD-RSH-CAM gives Cu₂O its measured gap, but makes those of CuCl, CuBr and CuI 0.5 to 0.8 eV too wide.", "As the Fermi level rises through the gap, the defect's charge goes from 0 to −1. (0/−1) lies 1.06 eV above the valence-band top and 0.29 eV below the conduction-band bottom. No positive state was found to be stable in the gap.", "Counting from the valence-band top, the study from r²SCAN's energies, in HSE06's gap of 1.0 eV, has (0/−1) shallow, about 0.049 eV from the valence-band top by a hydrogen-like model.", "At a charge of −1, it has 2 Cu at 1.96 Å, 1 Mg at 2.02 Å and 1 Sn at 2.05 Å, where Se had 2 Cu at 2.42 Å, 1 Mg at 2.57 Å and 1 Sn at 2.58 Å, and lies 0.3 Å off the site. At a charge of 0, with one unpaired electron and 89% of the atoms' spin on one Cu, it has 2 Cu at 1.95 Å, 1 Mg at 2.03 Å and 1 Sn at 2.06 Å, where Se had 2 Cu at 2.42 Å, 1 Mg at 2.57 Å and 1 Sn at 2.58 Å, and lies 0.3 Å off the site.", "At a charge of 0, DD-RSH-CAM leaves a force of 1.2 eV/Å, net of any in the perfect cell, on an atom, so that state might gain up to some tenths of an eV by relaxing."]}, "run_times": {"this_property": ["Our DFT code, r²SCAN DFPT permittivity and Born charges with their ground state (8 atoms, 200 k-points, 10×10×10 k-mesh for the density and further k-points of its own for the field's response): 2.2 min on 16 vCPUs (AMD EPYC).", "Our DFT code, RPA@r²SCAN dielectric matrix at one q-point with its ground state (8 atoms, 4 k-points, 801 empty bands, 150 eV screening cutoff): 15 s on 16 vCPUs (AMD EPYC).", "Our DFT code, DD-RSH-CAM single point (8 atoms, 75 k-points): 65 s on 16 vCPUs (AMD EPYC).", "Our DFT code, DD-RSH-CAM's screened stand-in single point with band energies (8 atoms, 75 k-points, bands at 1 k-point): 65 s on 16 vCPUs (AMD EPYC).", "Our DFT code, r²SCAN single point (8 atoms, 4×4×4 k-mesh): 11 s on 4 vCPUs (AMD EPYC).", "Our DFT code, HSE06 single point with band energies, 2 runs (8 atoms, 75 k-points): 57 s (bands at 1 k-point) and 78 s (bands at 3 k-points) on 16 vCPUs (AMD EPYC).", "Our DFT code, HSE06 single point (8 atoms, 75 k-points): 39 s on 16 vCPUs (AMD EPYC).", "Our DFT code, r²SCAN single point with band energies (8 atoms, 5×5×5 k-mesh, bands at 4 k-points): 13 s on 4 vCPUs (AMD EPYC).", "Our DFT code, r²SCAN DFPT permittivity and Born charges with their ground state (8 atoms, 4×4×4 k-mesh): 3.1 min on 16 vCPUs (AMD EPYC).", "Our DFT code, r²SCAN DFPT Γ-point phonons with their ground state (8 atoms, 4×4×4 k-mesh): 12 min on 16 vCPUs (AMD EPYC).", "pydefect, finite-size charge corrections, 10 runs: 2 to 3 s each on 4 vCPUs, summing to 23 s.", "Its runs, timed or not, include those on the perfect crystal, and the semilocal search for the defect's structures."]}}